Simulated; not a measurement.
{"formula": "CuInZrSe3", "space_group": "Cmcm", "property": "point defect", "of": {"defect": "Se vacancy", "site": ["Se", "8f", 0, 0.3716, 0.0532]}, "method": {"name": "r²SCAN supercell at one k-point, searched from several starting structures in PBEsol, corrected for its size, and set against HSE06's band edges", "program": "VASP 6.6.1, with our DFT code for the band edges and the permittivity, and pydefect 0.10.1 for the correction", "known_error": "Seven anion vacancies' levels were 0.6 eV from measured ones on average; formation energies were 0.5 eV off for Schottky and Frenkel pairs, nearly all in halides, and a like calculation of neutral oxygen vacancies was 0.8 eV off."}, "notes": ["The remaining notes are on the crystal's structure and ground state.", "r²SCAN puts Cu's and Ag's filled d levels too high, so such a compound's gap is typically 0.6 to 1.1 eV too narrow, and can close."], "caution": "Some of these results are doubtful; see the notes after them.", "structure": {"cell": {"a": 3.845, "b": 14.425, "c": 10.137}, "sites": [["Cu", "4c", 0, 0.4647, 0.25], ["In", "4c", 0, 0.749, 0.25], ["Zr", "4a", 0, 0, 0], ["Se", "4c", 0, 0.0691, 0.25], ["Se", "8f", 0, 0.3716, 0.0532]], "relaxed_in": "r²SCAN", "starting_structure": "a calculated one from the Alexandria database"}, "values": {"host_band_gap_eV": 0.79, "stable_charges": [2, 0], "further_charges_may_be_stable": true, "transition_levels": [{"charges": "+2/0", "above_valence_band_eV": 0.47, "below_conduction_band_eV": 0.32}], "formation_energy_with_fermi_level_at_valence_band_top_eV": {"+2": 0.8, "+1": 1.35, "0": 1.73}, "formation_energy_with_fermi_level_in_mid_gap_eV": 1.59, "growth_for_these_energies": {"favours_the_defect": "most", "chemical_potentials_from_elements_at_0_K_eV": {"Se": -1.24}, "in_equilibrium_with": ["the phases into which the crystal would decompose, in its place", "elemental Cu", "solid InSe from the Materials Project", "solid Cu₇In₃ from the Materials Project"]}, "opposite_growth": {"chemical_potentials_from_elements_at_0_K_eV": {"Se": -0.87}, "in_equilibrium_with": ["the phases into which the crystal would decompose, in its place", "elemental Cu", "solid InSe from the Materials Project", "solid CuInSe₂ from the Materials Project"], "adds_to_formation_energy_eV": 0.36}, "capture_of_a_carrier": {"charge_before": 1, "captures": "electron", "zero_phonon_line_eV": 0.4, "relaxation_energy_eV": 0.26, "mean_phonon_energy_meV": 10, "huang_rhys_factor": 27.6, "classical_barrier_to_nonradiative_capture_eV": 0.02, "emission_peak_if_radiative_eV": null, "emission_width_at_300_K_eV": null}}, "ground_state": {"method": "r²SCAN", "program": "our DFT code", "energy_above_hull_meV_per_atom": 51, "magnetic_order": "none"}, "notes_on_the_results": {"notes": ["Charges from +2 to 0 were calculated, in a supercell of 60 atoms whose images lie 10.1 Å apart. There, at one mean-value k-point, away from Γ, VASP relaxed seven defect structures with PBEsol, and then, with r²SCAN, the best at each charge that the defect held. A relaxation stops, often at its first step in the second functional, once it is predicted to gain under 4 meV more in the first or 8 meV in the second, and that gain is counted. One that runs out of steps may have up to 50 meV left. The size correction (after Kumagai and Oba) uses a static permittivity of 40 to 75 by axis, from our DFT code's perturbation theory with r²SCAN. That functional gives this crystal a direct gap of only 0.44 eV, so the permittivity is a rough one, from a coarse k-mesh that avoids the points of high symmetry. Of two sites it is on the one that is lowest at a charge of +2, by 0.18 eV in PBEsol. Its other charges were started only there, and on another site its levels may differ.", "Aligned by the mean electrostatic potential, HSE06's valence-band top lies 0.23 eV below r²SCAN's, and its conduction-band bottom 0.11 eV above r²SCAN's, whose gap is 0.44 eV with the supercell's settings. Unless it is said below, a deep level stays put while those edges move, so its depth changes by that edge's shift.", "The level (+2/0) takes more than one electron at once, but there the charge +1 lies 0.08 eV higher, so near that a negative U isn't shown.", "At a charge of +2, its nearest Cu (at first 2.40 Å away) moves about 0.65 Å outwards, and its 2 nearest Zr (at first 2.72 Å away) move about 0.4 Å outwards. At a charge of 0, its nearest Cu (at first 2.40 Å away) moves about 0.45 Å inwards, and its 2 nearest Zr (at first 2.72 Å away) move about 0.2 Å outwards.", "These energies put the crystal 51 meV per atom above its competing phases of other formulas, so it is taken as level with them, which narrows the chemical potentials' range or fixes them.", "At a charge of +1 the defect can capture an electron from the conduction-band bottom, which frees 0.40 eV. The atoms then move, by 5.4 amu^½ Å in mass-weighted distance, and give 0.26 eV to phonons, so the emission peaks at 0.14 eV. Of that relaxation, 0.08 eV is the correction for the cell's size, mostly for the ions' polarisation beyond it. The motion and its forces are only those within the cell. By the forces that set off that motion, the phonons' mean energy is 10 meV, and so the Huang–Rhys factor is 28. That makes the band 0.12 eV wide at half its height in the cold, and 0.28 eV at 300 K. The two states' parabolas cross 0.02 eV up, which is the classical barrier to capture without light. Any error in HSE06's gap passes into these energies. This capture is at the level (+1/0), 0.39 eV above the valence-band top and 0.40 eV below the conduction-band bottom. That isn't among the levels above, since the state at a charge of +1 misses being stable by 0.08 eV where it comes nearest. In that state, with one unpaired electron, its nearest Cu (at first 2.40 Å away) moves about 0.2 Å inwards, and its 2 nearest Zr (at first 2.72 Å away) move about 0.25 Å outwards. Stiff modes rule the phonons' mean energy, so the Huang–Rhys factor is a lower bound. By these energies so much of what the capture frees goes to phonons that it would hardly give light, so its peak and width are only for information. In our tests in GaN, this method's emission peaks were 0.15 to 0.9 eV too low.", "No run was made at a negative charge, since the search stops where PBEsol shows no level of the defect's own for more electrons, so such a state isn't ruled out.", "No growth is in equilibrium with so unstable a crystal. Its own atoms' chemical potentials are on average 0.05 eV higher than those that are used, and one element's may be many times that, which would shift the formation energies, but not the levels."]}, "run_times": {"this_property": ["Our DFT code, r²SCAN single point, 2 runs (12 atoms): 12 s (48 k-points) and 21 s (144 k-points) on 4 vCPUs (AMD EPYC).", "Our DFT code, HSE06 single point with band energies (12 atoms, 81 k-points, bands at 4 k-points): 4.2 min on 16 vCPUs (AMD EPYC).", "Our DFT code, HSE06 single point (12 atoms, 81 k-points): 1.8 min on 16 vCPUs (AMD EPYC).", "Our DFT code, r²SCAN single point with band energies (12 atoms, 80 k-points, bands at 4 k-points): 17 s on 4 vCPUs (AMD EPYC).", "Our DFT code, r²SCAN DFPT permittivity and Born charges with their ground state (12 atoms, 48 k-points): 4.4 min on 16 vCPUs (AMD EPYC).", "Our DFT code, r²SCAN DFPT Γ-point phonons with their ground state (12 atoms, 48 k-points): 22 min on 16 vCPUs (AMD EPYC).", "pydefect, finite-size charge corrections, 8 runs: 2 s each on 4 vCPUs, summing to 16 s.", "Its runs, timed or not, include those on the perfect crystal, and any on an element, but not those behind its hull of competing phases."]}}